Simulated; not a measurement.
{"formula": "Sc8RhAg2", "space_group": "C2/m", "property": "electric field gradients and quadrupole couplings", "method": {"name": "r²SCAN", "program": "dft", "known_error": "In our tests on 74 crystals, none a known magnet or with a U, 83 quadrupole couplings lay typically 10% from the measured ones, but small ones can be far off, and in four salts with nearly degenerate d orbitals Fe's Mössbauer splittings were mostly 1.6 to 3 times too large."}, "notes": ["The gradients are for atoms at rest. Vzz is the tensor's principal value of largest size. A coupling is the size of eQVzz/h, for the isotope's tabulated quadrupole moment Q (Stone, IAEA, INDC(NDS)-0833, 2021). A site's number counts its element's sites in the structure's order.", "The gradients are those of the magnetic state, whose order, uneven filling of the orbitals or slight distortion can give a site a gradient or an asymmetry that the structure's symmetry forbids. Where it makes a site's atoms differ, the largest is given. An NQR line leaves out the hyperfine field of that order, which would split it."], "caution": "Some of these results are doubtful; see the notes after them.", "values": {"sites": {"Sc1": {"Vzz_1e21_V_per_m2": -2.23, "asymmetry": 0.86, "Vzz_axis": "towards a neighbouring Rh", "isotope": "45Sc", "quadrupole_coupling_size_MHz": 11.8, "highest_NQR_line_MHz": 2.33}, "Sc2": {"Vzz_1e21_V_per_m2": -2.33, "asymmetry": 0.04, "Vzz_axis": "along a (towards a neighbouring Rh)", "isotope": "45Sc", "quadrupole_coupling_size_MHz": 12.4, "highest_NQR_line_MHz": 2.66}, "Sc3": {"Vzz_1e21_V_per_m2": -1.34, "asymmetry": 0.1, "Vzz_axis": "towards a neighbouring Ag", "isotope": "45Sc", "quadrupole_coupling_size_MHz": 7.12, "highest_NQR_line_MHz": 1.52}, "Sc4": {"Vzz_1e21_V_per_m2": 1.71, "asymmetry": 0.32, "Vzz_axis": "at 75° to its shortest bond (to Ag)", "isotope": "45Sc", "quadrupole_coupling_size_MHz": 9.1, "highest_NQR_line_MHz": 1.93}, "Rh": {"Vzz_1e21_V_per_m2": -8.06, "asymmetry": 0.12}, "Ag": {"Vzz_1e21_V_per_m2": -8.36, "asymmetry": 0.38}}}, "structure": {"cell": {"a": 16, "b": 4.884, "c": 6.411, "beta": 109.18}, "sites": [["Sc", "4i", 0.0931, 0, 0.4358], ["Sc", "4i", 0.1609, 0, 0.9628], ["Sc", "4i", 0.3051, 0, 0.7078], ["Sc", "4i", 0.4746, 0, 0.2143], ["Rh", "2a", 0, 0, 0], ["Ag", "4i", 0.3174, 0, 0.2971]], "relaxed_in": "r²SCAN", "starting_structure": "a calculated one from the Alexandria database"}, "ground_state": {"method": "r²SCAN", "program": "dft", "energy_above_hull_meV_per_atom": 16, "magnetic_order": "ferromagnetic", "kind_of_order_is_decided_in_this_method": false}, "notes_on_the_results": {"notes": ["At Rh and Ag, a coarser mesh of k-points may change the gradient by up to a quarter, or by 0.04 × 10²¹ V/m² where it is small.", "Where the asymmetry is near 1, Vzz's sign and axis say little.", "The remaining notes are on the crystal's structure and ground state.", "The magnetic order is undecided, since the lowest states are too close to rank with confidence. DFT often gives a metal weak moments that the real one lacks, so this one's may not be real."]}, "run_times": {"this_property": ["r²SCAN single point with electric field gradients, 2 runs (11 atoms, spin-polarised): 57 s (384 k-points) and 92 s (960 k-points) on 16 vCPUs (AMD EPYC)."]}}